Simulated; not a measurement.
{"formula": "LiSrRuF6", "space_group": "P312", "property": "relaxed structure and formation energy", "method": {"name": "r²SCAN", "program": "dft", "known_error": "On oxides and halides in our tests, it missed measured formation enthalpies by 0.07 eV per atom and volumes by 1% on average. Its competing phases and elements may have used any of our builds. Put on one zero, their energies agreed within 0.13 meV per atom in nine of ten, but about one magnetic run in fifty ended in another state."}, "notes": ["A learned potential took the relaxation's first steps, and DFT finished it. No distortion of lower symmetry was looked for, except any that an order of spins or orbitals brings, so the crystal may be unstable against one.", "The hull is built from a list of measured and predicted phases of these elements, in the same method. Most of those were relaxed by a learned potential and then loosely by DFT, which in a few left the potential's cell as it was.", "In our tests the cohesive energies of 22 transition metals missed by 0.4 eV per atom on average, and a compound carries its elements' errors in proportion.", "The formation energy is relative to bcc Li, fcc Sr (ferromagnetic in r²SCAN, unlike the real metal; the moments lower that metal by about 8 meV per Sr atom), hcp Ru and F₂ molecules.", "Our list of phases has no other structure of this formula, so none was compared.", "The calculation leaves out spin–orbit coupling, which is strong on Ru, and can change or remove the moments, and with them the order and any gap.", "r²SCAN can choose the wrong magnetic order, or give one to a crystal that really has none."], "caution": "Some of these results are doubtful; see the notes after them.", "structure": {"cell": {"a": 5.264, "c": 5.258}, "sites": [["Li", "1a", 0, 0, 0], ["Sr", "1d", "1/3", "2/3", 0.5], ["Ru", "1e", "2/3", "1/3", 0], ["F", "6l", 0.3395, 0.0272, 0.7898]], "relaxed_in": "r²SCAN", "before_relaxation": {"source": "a calculated one from the Alexandria database", "space_group": "P312", "cell": {"a": 5.341, "c": 5.307}, "sites": [["Li", "1a", 0, 0, 0], ["Sr", "1d", "1/3", "2/3", 0.5], ["Ru", "1e", "2/3", "1/3", 0], ["F", "6l", 0.341, 0.0295, 0.7872]]}}, "values": {"formation_energy_eV_per_atom": -2.941, "energy_above_hull_meV_per_atom": 43, "cohesive_energy_eV_per_atom": 4.6, "band_gap_eV": 0.87, "gap_is_direct": false, "least_direct_gap_eV": 0.88, "density_g_per_cm3": 4.07, "volume_Å3_per_atom": 14.02, "magnetic_order": "ferromagnetic", "kind_of_order_is_decided_in_this_method": false, "net_moment_μB_per_formula_unit": 1.0, "dimensions_of_bonding": 3, "is_polar": false, "nearest_neighbours_Å": {"Ru–F": 2.0, "Li–F": 2.04, "Sr–F": 2.42}, "neighbours": {"Li": "6 F at 2.04 Å [LiF₆ octahedron, angles 82 to 94°]", "Sr": "6 F at 2.42 Å [SrF₆ octahedron, angles 85 to 96°]", "Ru": "6 F at 2.00 Å [RuF₆ octahedron, angles 84 to 92°]", "F": "1 Ru at 2.00 Å, 1 Li at 2.04 Å and 1 Sr at 2.42 Å"}, "shortest_distances_of_other_pairs_Å": {"Li–Ru": 3.04}, "lowest_mixture_of_other_formulas": [{"formula": "Li2RuF6", "space_group": "P4_2/mnm", "share_of_atoms": 0.5, "formation_energy_eV_per_atom": -2.573, "structure_is_from": "the Materials Project"}, {"formula": "SrF2", "space_group": "Fm-3m", "share_of_atoms": 0.25, "formation_energy_eV_per_atom": -4.24, "structure_is_from": "the Materials Project"}, {"formula": "SrRuF6", "space_group": "R-3m", "share_of_atoms": 0.222, "formation_energy_eV_per_atom": -2.865, "structure_is_by_analogy": true}, {"formula": "Ru", "share_of_atoms": 0.028}], "energy_above_that_mixture_meV_per_atom": 43}, "notes_on_the_results": {"notes": ["Another state ties with parallel spins, which are shown by convention.", "The lowest orders that were compared lie within 1 meV per magnetic atom of each other, so in this method the crystal would order only below about 10 K, if at all, unless other pairs of spins couple more strongly.", "Through its 6 F, Li shares edges with 3 Ru, and corners with 6 Sr. Through its 6 F, Sr shares corners with 6 Li and 6 Ru. Through its 6 F, Ru shares edges with 3 Li, and corners with 6 Sr.", "The magnetic order is undecided, since the lowest states are too close to rank with confidence.", "The band gap is indirect, from a point near k = (0, 0, 0.27) to Γ. Both edges of the gap belong to the minority spin. The least direct gap within one spin lies at a point near k = (0, 0, 0.15). Here k is in the reciprocal axes of the conventional cell.", "Without a U, the gap in r²SCAN of a compound with moments on an open d shell can be several times too narrow."]}, "run_times": {"relaxation_and_ground_state": ["The learned potential PET-MAD, first guess at the structure, which DFT may not use (9 atoms): 16 s on 4 vCPUs (AMD EPYC).", "r²SCAN single point, 10 runs: from 8 s (9 atoms, 5×5×5 k-mesh, light settings) to 30 s (9 atoms, 384 k-points, spin-polarised) on 4 vCPUs (Intel Xeon), summing to 2.8 min.", "r²SCAN single point, 4 runs (spin-polarised): from 13 s (18 atoms, 90 k-points, light settings) to 32 s (18 atoms, 192 k-points) on 16 vCPUs (Intel Xeon), summing to 88 s.", "r²SCAN relaxation (9 atoms, 150 k-points, spin-polarised, 5 steps): 12 s on 16 vCPUs (Intel Xeon).", "r²SCAN single point with band energies (9 atoms, 384 k-points, bands at 117 k-points, spin-polarised): 17 s on 16 vCPUs (Intel Xeon).", "r²SCAN single point with band energies (9 atoms, 384 k-points, bands at 21 k-points, spin-polarised): 40 s on 4 vCPUs (Intel Xeon).", "Together these used 46 vCPU-minutes."]}}